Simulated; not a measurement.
{"formula": "Bi2S3", "space_group": "Pnma", "property": "an insulator's quasiparticle gap, as photoemission measures it", "method": {"name": "G₀W₀, starting from the crystal as relaxed in r²SCAN+rVV10", "program": "dft", "settings": {"start": "r²SCAN"}, "as_run": ["G₀W₀ from r²SCAN, by the DFT code, on the structure that r²SCAN+rVV10 relaxed in the DFT code, with the screening's full dependence on frequency and without spin–orbit coupling or phonons."], "by_quantity": ["band gap, least direct gap: G₀W₀ from r²SCAN"], "in_general": "One step of many-body perturbation theory corrects a starting functional's band edges for screened exchange and correlation. Excitons, phonons and spin–orbit coupling, which usually lower absorption edges, are left out. Started from r²SCAN it averaged 0.1 eV above 24 simple solids' measured gaps, and started from HSE06 0.3, scattering by 0.2. From r²SCAN, shallow filled d levels left gaps too narrow, by 1.4 eV in CuCl and 0.5 in ZnO, probably partly because our basis is incomplete. The DFT code calculates the quasiparticle levels. Our own scripts extrapolate them in plane waves and k-points, interpolate the corrections onto the crystal's denser bands, and for heavy atoms may estimate spin–orbit coupling from its effect in r²SCAN."}, "notes": ["G₀W₀ from r²SCAN, by the DFT code, on the structure that r²SCAN+rVV10 relaxed in the DFT code, with the screening's full dependence on frequency and without spin–orbit coupling or phonons."], "caution": "Some of these results are doubtful; see the notes after them.", "structure": {"cell": {"a": 11.361, "b": 3.987, "c": 11.076}, "sites": [["Bi", "4c", 0.0132, 0.25, 0.1742], ["Bi", "4c", 0.3393, 0.25, 0.9672], ["S", "4c", 0.0491, 0.25, 0.6286], ["S", "4c", 0.2141, 0.25, 0.3067], ["S", "4c", 0.3784, 0.25, 0.5573]], "relaxed_in": "r²SCAN+rVV10", "starting_structure": "a measured one from the Crystallography Open Database"}, "values": {"band_gap_by_G₀W₀_from_r²SCAN_in_eV": 1.98, "least_direct_gap_by_G₀W₀_from_r²SCAN_in_eV": 2.01, "excess_of_the_least_direct_gap_over_the_band_gap_by_G₀W₀_from_r²SCAN_in_eV": 0.04}, "notes_on_the_results": {"notes": ["Band gap by G₀W₀: 1.98 eV, indirect, from a point near k = (0.33, 0, 0) to Γ. At their nearest, the two edges' k-points lie 0.18 Å⁻¹ apart. The least direct gap is 2.01 eV, at a point near k = (0, 0, 0.18). Here k is in the reciprocal axes of the conventional cell.", "In r²SCAN without rVV10, G₀W₀'s two edge states lie 1.64 eV apart. With bare exact exchange in place of r²SCAN's exchange and correlation they would lie 6.6 eV apart, so screening takes back 4.6 eV. The quasiparticles' weights Z are 0.75 at the top and 0.79 at the bottom.", "Convergence: 12 k-points, with the screening and the empty bands cut off at 100 eV, give an unconverged 1.84 eV. Extrapolating the mesh, from 4 and 12 points, changes that by +0.01 eV. Extrapolating the basis, by runs with harder PAW files and cutoffs of up to 260 eV on a coarser mesh, and by a remainder that is fitted to higher cutoffs in small cells, changes it by +0.12 eV. An edge lies between the mesh's points, where the correction is interpolated. The numerical error is about ±0.06 eV, mostly from the basis.", "Spin–orbit coupling narrows r²SCAN's gap by 0.49 eV, and with its effect on each edge G₀W₀ would give about 1.49 eV."], "on_the_method": {"caveats": ["An edge lies between the mesh's points, where the correction is interpolated. The numerical error is about ±0.06 eV, mostly from the basis."], "uncertainty_of_the_calculation": {"band gap": "0.06 eV"}}}, "run_times": {"this_calculation": ["G₀W₀@r²SCAN quasiparticle energies with their ground state, 3 runs (20 atoms): from 3.9 min (2 k-points, 1,235 bands, 100 eV screening cutoff) to 39 min (2 k-points, 1,354 bands, 105 eV screening cutoff) on 4 vCPUs, summing to 51 min.", "G₀W₀@r²SCAN quasiparticle energies with their ground state, 2 runs (20 atoms): 13 min (12 k-points, 1,235 bands, 100 eV screening cutoff) and 20 min (2 k-points, 2,543 bands, 165 eV screening cutoff) on 16 vCPUs (Intel Xeon).", "G₀W₀@r²SCAN quasiparticle energies with their ground state (20 atoms, 2 k-points, 4,904 bands, 260 eV screening cutoff): 19 min on 60 vCPUs (Intel Xeon).", "r²SCAN+rVV10 single point with band energies, 2 runs (20 atoms, 20 k-points): 15 s (bands at 4 k-points) and 16 s (bands at 2 k-points) on 4 vCPUs (AMD EPYC).", "r²SCAN single point, 2 runs (20 atoms): 10 s (20 k-points) and 29 s (90 k-points) on 4 vCPUs (Intel Xeon).", "r²SCAN single point with band energies, 3 runs (20 atoms, 20 k-points): from 11 s (bands at 22 k-points) to 16 s (bands at 44 k-points) on 16 vCPUs (Intel Xeon), summing to 42 s.", "r²SCAN single point with band energies, 3 runs (20 atoms, 20 k-points): from 9 s (bands at 2 k-points) to 31 s (bands at 10 k-points) on 4 vCPUs, summing to 68 s.", "r²SCAN+SOC single point with band energies (20 atoms, 20 k-points, with a search for the band edges over many further k-points): 25 min on 16 vCPUs (AMD EPYC).", "Together these used 38 vCPU-hours."]}}